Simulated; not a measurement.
{"formula": "RbY(SeO4)2", "space_group": "P-3", "property": "spin–orbit splittings at the band edges", "method": {"name": "r²SCAN with spin–orbit coupling", "program": "dft", "known_error": "In our tests on 11 semiconductors with no atom heavier than tellurium, r²SCAN's split-off energies were typically 5% under the measured ones (in Carrier and Wei, arXiv:cond-mat/0403409), while its gaps are usually too narrow, and its spin splittings have had only one test against measurement (Sakano et al., arXiv:1205.3005)."}, "notes": ["The bands, and so the gap, were made self-consistent with spin–orbit coupling, with no atom moved.", "The crystal has an inversion, which with time reversal keeps every level twofold, so no band's spins are split.", "The remaining notes are on the crystal's structure and ground state.", "The gap in r²SCAN is typically 20 to 30% too narrow, by our tests."], "caution": "The crystal's structure or ground state is in some doubt; see the notes after the results.", "values": {"r²SCAN_gap_without_the_coupling_eV": 4.93, "r²SCAN_gap_with_the_coupling_eV": 4.92, "valence_top_at": "Γ", "conduction_bottom_at": "Γ", "valence_spin_splitting_meV": 0, "valence_spin_splitting_coefficient_α_eV_Å": 0, "conduction_spin_splitting_meV": 0, "conduction_spin_splitting_coefficient_α_eV_Å": 0}, "structure": {"cell": {"a": 5.402, "c": 8.456}, "sites": [["Rb", "1a", 0, 0, 0], ["Y", "1b", 0, 0, 0.5], ["Se", "2d", "1/3", "2/3", 0.2669], ["O", "2d", "1/3", "2/3", 0.0761], ["O", "6g", 0.078, 0.3575, 0.3358]], "relaxed_in": "r²SCAN", "starting_structure": "a calculated one from the Alexandria database"}, "ground_state": {"method": "r²SCAN", "program": "dft", "energy_above_hull_meV_per_atom": 14, "magnetic_order": "none"}, "notes_on_the_results": {"notes": ["Without the coupling, neither edge is a threefold level that lies clear of the other bands, so no split-off energy is given.", "The remaining notes are on the crystal's structure and ground state.", "The crystal lies 14 meV per atom above another structure of this formula, one built by analogy with a form of RbLuS₂O₈, in space group P2/c."]}, "run_times": {"this_property": ["r²SCAN+SOC single point with band energies (12 atoms, 48 k-points, with a search for the band edges over many further k-points): 13 s on 16 vCPUs (Intel Xeon)."]}}